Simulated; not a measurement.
{"formula": "SrSiAs2", "space_group": "C2/c", "property": "orbital make-up of the electronic states", "method": {"name": "r²SCAN+rVV10, with Löwdin's projections of the states", "program": "our DFT code", "known_error": "In our tests on 61 crystals, our DFT code and VASP agreed within 0.05 eV on a centre and 1 point on a share nine times in ten, but another choice of orbitals often changes a share by 10 to 60% of itself, and typically moves a centre by 0.1 eV, or by 0.3 for an early metal's d and 0.7 for a metal's p."}, "notes": ["Our DFT code projects the states on free atoms' orbitals, made orthogonal by Löwdin's method, and our own script averages over energy, so counts and shares are approximate.", "A shell's centre is the mean energy of the middle 80% of its filled states, over all its element's atoms, and its marks are the means around their 10% and 90% points. Its count includes its share of the bonds, so a formally empty shell has one too.", "Energies are from the valence-band top, and states are counted down to −17 eV. A shell may have gaps between its marks, so its centre is a mean and needn't be a level. Weight in a distant band can pull a mark far out, and the centre too.", "The shares of the highest filled and the lowest empty state are means over any states that are degenerate with them. Those within 0.3 eV can differ, since a flatter band nearby can outweigh that state.", "The rest of the states lies in shells that aren't named, such as most elements' outer s, or in no orbital, as between the atoms. Most metals' empty p shells aren't projected on, so their neighbours' counts and shares take in part of that weight.", "The empty d shell of Sr is projected on for the shares, and not for the counts.", "The d shell of Sr is wide enough to take in part of the neighbours' states, so its weight in the filled states can be too high."], "caution": "The crystal's structure or ground state is in some doubt; see the notes after the results.", "structure": {"cell": {"a": 10.697, "b": 10.66, "c": 14.386, "beta": 100.5}, "sites": [["Sr", "8f", 0.0217, 0.174, 0.3927], ["Sr", "8f", 0.2064, 0.4505, 0.1181], ["Si", "8f", 0.1028, 0.1885, 0.659], ["Si", "8f", 0.1445, 0.4375, 0.8379], ["As", "4e", 0, 0.4192, 0.25], ["As", "4e", 0, 0.9435, 0.25], ["As", "8f", 0.0307, 0.3303, 0.9394], ["As", "8f", 0.1937, 0.049, 0.562], ["As", "8f", 0.2388, 0.1927, 0.2475]], "relaxed_in": "r²SCAN+rVV10", "starting_structure": "a calculated one from the Alexandria database"}, "values": {"filled_shells": {"Si 3p": {"electrons_per_atom": 2.5, "centre_eV": null, "lower_mark_eV": null, "upper_mark_eV": -2.0}, "As 4s": {"electrons_per_atom": 1.6, "centre_eV": -10.38, "lower_mark_eV": -12.4, "upper_mark_eV": -4.8}, "As 4p": {"electrons_per_atom": 4.1, "centre_eV": -2.34, "lower_mark_eV": -5.7, "upper_mark_eV": -0.5}}, "shares_within_0.3_eV_of_the_valence_band_top_percent": {"As 4p": 86, "Sr 4d": 8, "Si 3p": 2, "As 4s": 1, "the rest": 3}, "shares_within_0.3_eV_of_the_conduction_band_bottom_percent": {"Sr 4d": 36, "Si 3p": 22, "As 4p": 16, "As 4s": 8, "the rest": 18}, "shares_of_the_highest_filled_state_percent": {"As 4p": 89, "Sr 4d": 5, "Si 3p": 2, "As 4s": 1, "the rest": 3}, "shares_of_the_lowest_empty_state_percent": {"Sr 4d": 41, "Si 3p": 28, "As 4p": 13, "As 4s": 9, "the rest": 9}}, "ground_state": {"method": "r²SCAN+rVV10", "program": "our DFT code", "energy_above_hull_meV_per_atom": 17, "magnetic_order": "none"}, "notes_on_the_results": {"notes": ["Part of Si 3p lies far down, among the s bands, which pull its lower mark down to −11.0 eV, and can pull its centre too, which comes out at −5.08 eV, so neither is given as a value.", "The remaining notes are on the crystal's structure and ground state.", "At its size, the gap in r²SCAN+rVV10 is typically 20 to 40% too narrow, by our tests, and can be under half the real one."]}, "run_times": {"this_property": ["Our DFT code, r²SCAN+rVV10 single point with density of states, 2 runs (32 atoms, 48 k-points, 256-point k-mesh for the density of states): 4.2 to 5.6 min each on 16 vCPUs.", "Of these, the runs added for the analysis of the shells (methods run: r²SCAN+rVV10) used 89 vCPU-minutes.", "Of these, the runs added for the analysis of the band edges (methods run: r²SCAN+rVV10) used 67 vCPU-minutes.", "A calculation may also rest on runs that weren't added for it."]}}